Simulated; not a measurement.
{"formula": "C18H6Mn3O12", "space_group": "P2_1/c", "property": "Bader charges", "method": {"name": "r²SCAN+rVV10, with Bader's analysis of the density", "program": "our DFT code", "known_error": "In our tests on over 100 crystals, our DFT code's and VASP's mean charges of an element differed by 0.01 e in the median, and by about 0.3 e at most, in perchlorates, where our DFT code's match a calculation with all the electrons."}, "notes": ["Sites are numbered by element in the order of the structure's list, and are given only where an element's atoms differ by 0.05 e or more.", "A Bader charge is not an oxidation state: in a salt it's usually smaller, and in an alloy it also counts how the atoms share the space.", "Our own script averages the atoms' charges, and gives any maximum of the density on a bond between two like atoms of a non-metal or metalloid to those atoms.", "The remaining notes are on the crystal's structure and ground state.", "Without a U, the gap in r²SCAN+rVV10 of a compound with moments on an open d shell can be several times too narrow.", "r²SCAN+rVV10 can choose the wrong magnetic order, or give one to a crystal that really has none."], "caution": "The crystal's structure or ground state is in some doubt; see the notes after the results.", "values": {"mean_charges_e": {"Mn": 1.6, "H": 0.09, "C": 0.56, "O": -1.29}, "charges_of_unlike_sites_e": {"C1": 1.68, "C2": 1.72, "C3": -0.02, "C4": 0.0, "C5": 1.72, "C6": 0.0, "C7": -0.01, "C8": 0.0, "C9": -0.01}, "mean_basin_volumes_Å3": {"Mn": 10.2, "H": 5.9, "C": 8.1, "O": 14.3}}, "structure": {"cell": {"a": 11.298, "b": 6.475, "c": 12.737, "beta": 124.5}, "sites": [["Mn", "2a", 0, 0, 0], ["Mn", "4e", 0.0961, 0.2155, 0.2731], ["H", "4e", 0.3837, 0.6587, 0.4285], ["H", "4e", 0.3734, 0.1624, 0.0281], ["H", "4e", 0.4388, 0.619, 0.0726], ["C", "4e", 0.1386, 0.6711, 0.2201], ["C", "4e", 0.1666, 0.6201, 0.9852], ["C", "4e", 0.2736, 0.658, 0.2259], ["C", "4e", 0.2877, 0.6448, 0.1232], ["C", "4e", 0.3044, 0.1479, 0.1968], ["C", "4e", 0.3967, 0.6571, 0.3506], ["C", "4e", 0.4262, 0.638, 0.1501], ["C", "4e", 0.4524, 0.1496, 0.226], ["C", "4e", 0.4678, 0.1563, 0.125], ["O", "4e", 0.048, 0.6854, 0.6608], ["O", "4e", 0.0491, 0.7201, 0.9374], ["O", "4e", 0.12, 0.547, 0.2864], ["O", "4e", 0.1905, 0.5021, 0.9216], ["O", "4e", 0.2039, 0.1162, 0.082], ["O", "4e", 0.2878, 0.1775, 0.2857]], "relaxed_in": "r²SCAN+rVV10", "starting_structure": "a measured one from the Crystallography Open Database"}, "ground_state": {"method": "r²SCAN+rVV10", "program": "our DFT code", "energy_above_hull_meV_per_atom": 182, "magnetic_order": "ferrimagnetic", "kind_of_order_is_decided_in_this_method": false}, "notes_on_the_results": {"notes": ["The remaining notes are on the crystal's structure and ground state.", "The magnetic order is undecided, since the lowest states are too close to rank with confidence.", "The gap depends on the order: in r²SCAN+rVV10 and on the same k-points, another state, with opposed spins and no net moment, has a gap that is 0.07 eV wider."]}, "run_times": {"this_property": ["Our DFT code, r²SCAN+rVV10 single point with Bader charges (78 atoms, 48 k-points, spin-polarised): 2.7 min on 16 vCPUs (AMD EPYC)."]}}